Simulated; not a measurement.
{"formula": "Ba2SrPbSe4", "space_group": "P2/m", "property": "effective masses", "method": {"name": "r²SCAN+rVV10 without spin–orbit coupling or phonons, as the bare bands' conductivity masses, averaged over each edge's carriers at 300 K", "program": "The DFT code and BoltzTraP2 26.3.1", "known_error": "Without spin–orbit coupling, masses in compounds of Tl, Pb, Bi, Po or At can be far off, and in our tests on two lead chalcogenides were about four times the measured ones or more."}, "notes": ["A carrier's mass is the harmonic mean over directions.", "The distance to the next band is the least at one k-point, among the states within 0.1 eV of the edge.", "Spin–orbit coupling on its heavy atoms can change the masses markedly.", "Coordinates of k are in the reciprocal axes of the conventional cell.", "The remaining notes are on the crystal's structure and ground state.", "The gap in r²SCAN+rVV10 is typically 20 to 30% too narrow, by our tests.", "With spin–orbit coupling a gap in r²SCAN+rVV10 is usually too narrow, so it needn't be nearer the real one than the gap without."], "caution": "Some of these results are doubtful; see the notes after them.", "structure": {"cell": {"a": 7.825, "b": 4.528, "c": 7.853, "beta": 109.47}, "sites": [["Ba", "1a", 0, 0, 0], ["Ba", "1f", 0, 0.5, 0.5], ["Sr", "1e", 0.5, 0.5, 0], ["Pb", "1g", 0.5, 0, 0.5], ["Se", "2m", 0.264, 0, 0.7549], ["Se", "2n", 0.2637, 0.5, 0.2542]], "relaxed_in": "r²SCAN+rVV10", "starting_structure": "a calculated one from the Alexandria database"}, "values": {"electron_mass_mₑ": 0.47, "electron_masses_by_direction_mₑ": {"along b": 0.39, "at 2° from [101]": 0.42, "at 3° from [10−1]": 0.66}, "electron_density_of_states_mass_mₑ": 0.74, "effective_density_of_conduction_states_at_300_K_per_cm3": 1.6e+19, "conduction_bottom_at": "Γ", "distance_to_the_next_conduction_band_eV": 0.02, "hole_mass_mₑ": 0.95, "hole_masses_by_direction_mₑ": {"at 15° from [101]": 0.75, "along b": 0.78, "at 15° from [10−1]": 1.8}, "hole_density_of_states_mass_mₑ": 1.2, "effective_density_of_valence_states_at_300_K_per_cm3": 3.4e+19, "valence_top_at": "zone-boundary point k = (0, 0, 0.5)", "distance_to_the_next_valence_band_eV": 0.38}, "ground_state": {"method": "r²SCAN+rVV10", "program": "dft", "energy_above_hull_meV_per_atom": 18, "magnetic_order": "none"}, "notes_on_the_results": {"notes": ["With spin–orbit coupling the conduction bottom is at the zone-boundary point k = (0.5, 0, 0), so the electrons' masses may differ from these."]}, "run_times": {"this_property": ["r²SCAN+rVV10 single point with band energies, 5 runs (8 atoms, 32 k-points): from 9 s (bands at 72 k-points) to 27 s (bands at 320 k-points) on 16 vCPUs (Intel Xeon), summing to 81 s.", "r²SCAN+rVV10 single point with band energies (8 atoms, 32 k-points, bands at 52 k-points): 18 s on 4 vCPUs (Intel Xeon).", "BoltzTraP2, band interpolation and Boltzmann transport (8 atoms, 5 bands, 635 irreducible k-points): 23 s on 4 vCPUs (Intel Xeon).", "Together these used 24 vCPU-minutes."]}}